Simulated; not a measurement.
{"film": "Mo3Si", "face": "Mo₃Si(110)", "precursor": "Mo(CO)6", "co_reactants": ["SiH4", "H2"], "about": "A calculated cycle of thermal atomic layer deposition (ALD), in growth on one face of the film itself, so it says nothing of nucleation on another material. Its values are calculated, and use a measurement only where they say so. The precursor and the process may never have been tried, and volatility wasn't calculated. * marks an adsorbed species, (g) a gas and (s) a solid. Formulas show which atoms are joined, and no multiple bonds.", "caveat": "In rev-vdW-DF2's tests of this slab with Cl, CO and an adatom, a finer k-mesh than the energies' moved an energy of adsorption by up to 0.008 eV (0.5%), a wider cell (where the site was the same) by 0.005 eV (0.3%), and more held layers by 0.05 eV (3.1%), where the percentages are of those energies' mean size.", "series": ["Thermal ALD on Mo₃Si(110) with SiH4 and then H2, in which the metal's precursor changes", "Thermal ALD on Mo₃Si(110) from Mo(CO)6, in which the co-reactant changes", "Thermal ALD from Mo(CO)6 and SiH4 and then H2, in which the film or its face changes"], "conditions": "Mo(CO)6 at 10 Pa for 2 s, then SiH4 at 100 Pa for 10 s, then H2 at 100 Pa for 10 s, each followed by 5 s in vacuum.", "method": {"slab": "The slab was cut from the crystal at rev-vdW-DF2's lattice (a = 4.891 Å), and is 6.7 Å thick, with its lowest 44% of atoms held and Si outermost. In rev-vdW-DF2 it had the lowest surface energy of 15 endings of 5 low-index faces that aren't polar, each in its smallest cell, at chemical potentials midway between those of the film's equilibria with its two neighbouring solids.", "dft": "Plane-wave PAW DFT in our DFT code. Each adsorbed fragment and each step was calculated alone on a slab about 11 to 14 Å wide. Learned potentials proposed poses and paths, and rev-vdW-DF2 gave the structures and the adsorbates' harmonic vibrations. r²SCAN+rVV10, optB88-vdW and RPBE are single points on those. optB88-vdW is close kin to rev-vdW-DF2, so their agreement shows little. RPBE has no dispersion, and can leave a molecule unbound on those structures, which acts as a false barrier to its landing, so its kinetics means little for bulky precursors.", "network": "The steps were listed by rule: the loss of each ligand, the scissions of small fragments, chosen transfers of H and of ligands, and the ways to volatile products. A step outside that list may be faster. A metal complex or silane that any of our cycles doses is taken only in the pose in which it lands, even where a step makes it on the face. Some have a form that is lower by 0.2 to about 2 eV, so such a step can be far too slow. No step here joins C* to C2*, which can matter. ", "rates": "Harmonic transition-state theory, on the adsorbates' own modes less a saddle's lowest, with those under 50 cm⁻¹ raised to that, and ideal gases with their full entropy. There's no tunnelling, and equivalent paths count once. Diffusion and a molecule's landing in its adsorbed state are assumed to have no barrier. An atom joins or leaves a solid, with no barrier, as a bare adatom. On a flat face a lone one usually lies well above the solid, so the last ligand may leave more easily at a real step or island. A metal atom can also do so with one of the face's O, as at a kink, and in a further run with one halogen. Either can give etching, which may or may not be real. Where DFT's layers of a compound film's own elements, or of Al or Zn, gather into islands, atoms also pass straight between those and the solids, which can speed etching as well as growth, though a step's values are a lone adatom's. Other atoms first have to leave theirs.", "simulation": "Our own mean-field rate equations, with 15 sites a nm² and nothing fitted to measurements, ran from the clean face for up to 100 cycles. Residues can go on building up for thousands, so even a growth that isn't marked as still changing may later fall, or stop. By-products never return, one with a metal, Si or B but no C or H leaves no faster than its vapour pressure in that functional allows (where it isn't also a reactant, and the calculated solids and 100 Pa of O2 can make it up; RPBE's is often many powers of ten above the others', and can give false etching), and the face keeps its structure. In a cycle, residues stay on top and block the face, and a solid that their chemical potentials favour is only noted. The precursor was also run by itself, on the steps that all its cycles on this face share, and once more with its metal's carbides, nitrides, oxides and phosphides free to grow and one atomic layer of the film within reach. Any carbon of its own can also become graphite, with no barrier, in a third such run, and in no other. In those three its own O, and its N except on a nitride, are crowded as its other fragments are. No other solid has a surface of its own, so the model can miss the growth of an oxide that ends a real window. The cycles ended sooner only where they repeated exactly, or were very slow to integrate. Any others are marked as still changing if their deposit varied by over 5% plus 0.005 atoms a nm² in the last 30, unless they swing. A swing's mean can depend on the time steps. The metal and each calculated compound of the film's two elements can grow, with no barrier to nucleation or to mixing, though a bare metal atom reaches a compound only through its pure solid, and one atomic layer of the earlier film can react in each cycle, or in the whole of a reactant's run by itself. Many windows rest on that depth. Si or B that nothing takes up stays adsorbed, so its dose limits itself by assumption. Bare foreign adatoms that are under 1e-20 a site name no solid, unless the face also holds islands of them, or bare carbon chains.", "crowding": "A fragment's binding weakens as in DFT's layers of it, or of one with the same two or more atoms other than H, and steeply beyond the densest, which a small cell can make too sharp for a large ligand. Any other, and NH3, is raised by the layer's spreading pressure times its van der Waals footprint, and if it's volatile by at most its binding. Any attraction in DFT's layers is left out, unless single atoms gather into islands. A gas with a calculated vapour pressure counts as volatile above 1e-4 Pa, a sharp switch that can itself start or stop the growth. Only this cycle's own layers lend their curves, so another cycle on this face may crowd the same fragment differently. A molecule that may lie on top of the layer takes almost no room, so one that evaporates slowly can pile up past a layer. A metal complex's saddle is raised as its reactants are, and any other by the mean of its two sides. There are no hydrogen bonds between unlike species, so NH3 and H2O are hindered too much. In 5678 of our rev-vdW-DF2 calculations of a fragment or a saddle in a layer of another, made after this rule was chosen, the mean rise was 0.52 eV, and 0.80 eV by this rule, whose mean error was 0.50 eV (77% of the rises' mean size). 40% of those layers were of O, CO, Cl or F, and 75% on pure metals. A full layer can jam, since a step's products need their whole size in it, which can give a false lack of growth. Growth can be very sensitive to those sizes: making one residue 7% smaller cut one cycle's a hundredfold, and giving fragments that differ only in H their own sizes, in place of one, moved some onsets by over 200 K, in several functionals alike. The model also assumes that H crowds only H, that bare metal atoms crowd only each other, that a co-reactant's own O, N, halogen, Si, B, Al or Zn species crowd only each other (but for O beside a halide or oxide precursor), and that all the rest crowd each other. In DFT's layers those groups do crowd each other. The assumption stands in for a real layer's defects and for reactions on top of it, so the groups' amounts can add up to more than a real face holds. One further run has a single group."}, "checks_against_measurements": ["This model missed our pass mark against published processes (70% of each outcome right, and temperatures within 50 K, better than guessing their median and 75% in order). So did an earlier version, whose cases guided its changes. It ran at its own doses, on flat faces, and is fitted to no case, but wasn't built blind to any. Growth counted, self-limited or not, at any temperature that the paper tried, unless one foreign solid stayed favoured. The figures are rev-vdW-DF2's. Its new cases are too few for a pass. Of 6 processes that grew the metal, it grew it in 3, but all of those are just old cases with one more dose. In 6 that grew an oxide or a nitride, it grew no metal, but nothing else either. For 7 precursors, its temperatures of decomposition were a mean 219 K from the published ones (42% of the absolute temperature; +162 K with its sign), or 120 K (23%; +40 K) if their carbon can become graphite, against 85 K for guessing their median. Many of the published ones are only upper bounds, and one is disputed. On the old cases, which are no test of the changes, it grew the metal in 19 of the 24 that did (RPBE in 4, and rev-vdW-DF2 in 2 if every adsorbate crowds every other), and wrongly in 3 of the 11 that didn't. It was off by 78 K (16%; +58 K) in 18 lowest reported temperatures of growth, against 47 K for guessing, and by 267 K (50%; +255 K) in 8 of decomposition, or 126 K (24%; +37 K) with graphite, against 86 K. Temperatures outside 50 to 650 °C count as those ends, and without graphite 9 of the 15 precursors didn't decompose below 650 °C. Most of the processes that grew the metal burn the ligands of Ru, Rh or Ir, and none confirms the model's growth from a chloride, or of a silicide or an aluminide.", "Against the tabulated enthalpies of 26 whole reactions of 12 precursors (halides, carbonyls and RuO₄), for each molecule of precursor, the mean absolute error was 1.57 eV (47% of the mean size) in rev-vdW-DF2, 1.59 (47%) in r²SCAN+rVV10, 1.94 (57%) in optB88-vdW and 1.76 (52%) in RPBE. Every one was too far uphill in every method, so the methods' spread doesn't show this error. VASP repeated three of them in all but RPBE, and was a further 0.05 to 0.36 eV uphill (2% to 13% of the error). In rev-vdW-DF2, 93 differences between them of over 0.3 eV (5.1 on average) were 15% off, and 95% had the right sign. So rev-vdW-DF2 missed our pass mark (0.5 eV and 15%). For 3 that burn two precursors' ligands, the mean absolute error was 5.53 eV (8.9% of the mean size) in rev-vdW-DF2, 4.46 (7.1%) in r²SCAN+rVV10, 5.67 (9.1%) in optB88-vdW and 4.88 (7.8%) in RPBE. So rev-vdW-DF2 missed our pass mark (the same).", "Against 15 barriers of small molecules on Ru, Rh, Ir and NiAl, derived from measurements (three are those of functionals that match molecular beams, one of them RPBE), the mean absolute error was 0.41 eV (46% of the mean size) in rev-vdW-DF2, 0.50 (55%) in r²SCAN+rVV10, 0.35 (39%) in optB88-vdW and 0.16 (18%) in RPBE. On average rev-vdW-DF2 put the 7 from the gas 0.56 eV (77%) too low, the 5 splittings on the surface 0.29 eV (31%) too low and the 3 recombinations 0.28 eV (22%) too high. In rev-vdW-DF2, 29 differences between them of over 0.2 eV (0.87 on average) were 58% off, and 86% had the right sign. So rev-vdW-DF2 missed our pass mark (0.2 eV and 25%, with differences under 50% off and 85% right in sign). RPBE met it. Trends between faces are barely tested. No measured case had a halogen, a precursor or a large ligand, or was on Mo or a silicide.", "Against 9 binding energies of H, O and small molecules on Ru, Rh and Ir, derived from measurements, the mean absolute error was 0.33 eV (29% of the mean size) in rev-vdW-DF2, 0.49 (43%) in r²SCAN+rVV10, 0.33 (29%) in optB88-vdW and 0.29 (25%) in RPBE. In rev-vdW-DF2, all of them were too strong. RPBE's error is mostly that of NH₃ and two alkanes, which it binds too weakly or not at all. In rev-vdW-DF2, 7 differences between them of over 0.2 eV (0.61 on average) were 25% off, and 100% had the right sign. So rev-vdW-DF2 missed our pass mark (0.2 eV and 25%, with differences under 50% off and 85% right in sign). Trends between faces are barely tested. No measured case had a halogen, a precursor or a large ligand, or was on Mo or a compound."], "this_network": {"fragments": 43, "steps": {"with a saddle": 60, "with no saddle on their lowest proposed path": 2}, "layers": 14}, "how_steps_are_given": "Each functional's list is the reaction energy and the barrier (electronic, in eV), and log10 of the rate constant per second at 200, 300 and 400 °C. All are for the bare face, and count from reactants that lie apart, so crowding changes them. A rate is the constant times each reactant's coverage, and a landing's is for one site at its dose's pressure. The bonds and the prefactor are rev-vdW-DF2's, and the prefactor goes with the electronic barrier at 300 °C. The lists of fastest steps rank only scissions, chosen transfers and desorption, and not additions or most other reverse steps, which may be faster.", "cycle": {"simulation": "rev-vdW-DF2's at 400 °C", "outcome": "no growth of Mo3Si", "route": "A closed route for one unit of film, which doesn't run at any useful rate. It's pieced together from the commonest steps in any of that simulation's cycles, with a preference for taking up a co-reactant and for ordinary by-products. On balance this route takes up no H2.", "net": {"reaction": "3 Mo(CO)6(g) + SiH4(g) → Mo3Si(s) + 18 CO(g) + 2 H2(g)", "electronic energy, and free energy at 200, 300 and 400 °C with each gas at 1 bar, in eV": {"rev-vdW-DF2": [13.79, 2.02, -0.21, -2.42], "r²SCAN+rVV10": [14.23, 2.46, 0.23, -1.98], "optB88-vdW": [14.0, 2.23, -0.01, -2.21], "RPBE": [12.4, 0.63, -1.61, -3.82]}, "agreement": "The functionals disagree on the sign at 300 °C, where they differ by up to 1.84 eV, or 357% of its mean size.", "by_other_methods": {"about": "Enthalpy at 298 K, partly from measurement. The gases and the solid's free atoms are in each method, in Gaussians, with rev-vdW-DF2's vibrations. The atoms condense by their elements' measured enthalpies of sublimation (CRC Handbook, 2000), and a compound forms from its elements in rev-vdW-DF2. It has no spin–orbit coupling, whose lowering of a heavy atom would put deposition further downhill. No rate or simulation uses it. Against the tabulated enthalpies of 12 reductions of gaseous halides and oxides by H₂, the mean absolute error was 0.46 eV (20% of the mean size) in ωB97M-V, 0.55 (23%) in ωB97M(2) and 0.35 (15%) in CCSD(T). So ωB97M-V missed our pass mark (0.5 eV and 15%). On the 26 reactions by which the slabs' methods were checked, the mean absolute error was 0.72 eV (21% of the mean size) in ωB97M-V, 0.85 (25%) in ωB97M(2) and 0.32 (9.4%) in CCSD(T). On the 3 that burn ligands, the mean absolute error was 1.68 eV (2.7% of the mean size) in ωB97M-V, 1.68 (2.7%) in ωB97M(2) and 0.32 (2.1%) in CCSD(T) (on the 1 that gave a value). No scored case had Rh or Ir.", "enthalpy_at_25_°C_eV": {"CCSD(T)": 6.19, "ωB97M-V": 5.07, "ωB97M(2)": 7.71}}}, "doses": [{"dose": "Mo(CO)6", "sum": "3 Mo(CO)6(g) + Si* → Mo3Si(s) + 18 CO(g)", "steps": [{"step": "Mo(CO)6(g) → Mo(CO)6*", "times": "3", "rev-vdW-DF2": [-0.39, 0.0, 3.7, 3.2, 2.9], "r²SCAN+rVV10": [-0.51, 0.0, 3.7, 3.7, 3.6], "optB88-vdW": [-0.53, 0.0, 3.7, 3.7, 3.6], "RPBE": [0.34, 0.34, -4.1, -3.2, -2.6]}, {"step": "Mo(CO)6* → Mo(CO)5* + CO*", "times": "3", "rev-vdW-DF2": [-2.21, 4.9, 6.1, 7.0], "r²SCAN+rVV10": [-2.17, 0.8, 3.9, 5.3, 6.3], "optB88-vdW": [-1.93, 4.1, 5.4, 6.4], "RPBE": [-1.06, 1.68, -5.4, -2.4, -0.3], "bonds_at_the_saddle": "Mo–C 2.46 Å", "log10_prefactor": 12.4}, {"step": "Mo(CO)5* → Mo(CO)4* + CO*", "times": "3", "rev-vdW-DF2": [-0.89, 0.28, 9.7, 10.3, 10.7], "r²SCAN+rVV10": [-0.93, 0.26, 10.0, 10.5, 10.9], "optB88-vdW": [-0.97, 0.21, 10.5, 10.9, 11.2], "RPBE": [-1.26, 0.05, 12.2, 12.3, 12.4], "bonds_at_the_saddle": "Mo–C 2.94 Å", "log10_prefactor": 12.8}, {"step": "Mo(CO)4* → Mo(CO)3* + CO*", "times": "3", "note": "Its lowest proposed path had no saddle. Any further barrier is the height of a pose on that path over the lowest one.", "rev-vdW-DF2": [-0.82, 8.8, 9.4, 9.8], "r²SCAN+rVV10": [-0.82, 0.36, 8.5, 9.1, 9.6], "optB88-vdW": [-0.74, 0.4, 8.1, 8.8, 9.3], "RPBE": [-0.69, 0.54, 6.5, 7.5, 8.2], "log10_prefactor": 12.3}, {"step": "Mo(CO)3* → Mo(CO)2* + CO*", "times": "3", "rev-vdW-DF2": [0.25, 0.51, 7.1, 8.0, 8.7], "r²SCAN+rVV10": [0.32, 0.54, 6.8, 7.8, 8.5], "optB88-vdW": [0.25, 0.53, 6.9, 7.8, 8.5], "RPBE": [0.24, 0.67, 5.4, 6.6, 7.4], "bonds_at_the_saddle": "Mo–O 2.77 Å", "log10_prefactor": 12.5}, {"step": "Mo(CO)2* → Mo(CO)* + CO*", "times": "3", "note": "Its lowest proposed path had no saddle. Any further barrier is the height of a pose on that path over the lowest one.", "rev-vdW-DF2": [0.11, 8.0, 8.8, 9.3], "r²SCAN+rVV10": [0.18, 0.45, 7.7, 8.5, 9.1], "optB88-vdW": [0.11, 0.44, 7.8, 8.5, 9.1], "RPBE": [0.12, 0.58, 6.2, 7.3, 8.0], "log10_prefactor": 12.4}, {"step": "Mo(CO)* → Mo* + CO*", "times": "3", "rev-vdW-DF2": [0.11, 0.35, 8.3, 8.9, 9.4], "r²SCAN+rVV10": [0.14, 0.35, 8.3, 8.9, 9.4], "optB88-vdW": [0.13, 0.4, 7.9, 8.6, 9.1], "RPBE": [0.18, 0.57, 6.0, 7.0, 7.7], "bonds_at_the_saddle": "Mo–O 2.65 Å", "log10_prefactor": 12.0}, {"step": "CO* → CO(g)", "times": "18", "rev-vdW-DF2": [1.69, 1.69, -1.4, 1.5, 3.6], "r²SCAN+rVV10": [1.72, 1.72, -1.8, 1.2, 3.3], "optB88-vdW": [1.66, 1.66, -1.1, 1.8, 3.8], "RPBE": [1.3, 1.3, 2.7, 4.9, 6.5], "log10_prefactor": 16.3}, {"step": "Mo* → Mo(s)", "times": "3", "reaction_energy_eV": {"rev-vdW-DF2": -1.19, "r²SCAN+rVV10": -1.27, "optB88-vdW": -1.19, "RPBE": -1.09}}, {"step": "3 Mo(s) + Si* → Mo3Si(s)", "reaction_energy_eV": {"rev-vdW-DF2": -0.87, "r²SCAN+rVV10": -1.03, "optB88-vdW": -0.8, "RPBE": -0.95}}]}, {"dose": "SiH4", "sum": "SiH4(g) → 2 H2(g) + Si*", "steps": [{"step": "SiH4(g) → SiH4*", "rev-vdW-DF2": [-1.39, 0.0, 5.2, 5.1, 5.1], "r²SCAN+rVV10": [-1.52, 0.0, 5.2, 5.1, 5.1], "optB88-vdW": [-1.25, 0.0, 5.2, 5.1, 5.1], "RPBE": [-0.84, 0.0, 5.2, 5.1, 5.1]}, {"step": "SiH4* → SiH3* + H*", "rev-vdW-DF2": [0.13, 0.2, 11.7, 12.0, 12.2], "r²SCAN+rVV10": [0.06, 0.23, 11.3, 11.7, 12.0], "optB88-vdW": [0.25, 0.25, 10.9, 11.4, 11.7], "RPBE": [0.23, 0.23, 11.1, 11.5, 11.9], "bonds_at_the_saddle": "Si–H 2.41 Å", "log10_prefactor": 13.8}, {"step": "SiH3* → SiH2* + H*", "rev-vdW-DF2": [0.09, 0.1, 11.9, 12.1, 12.3], "r²SCAN+rVV10": [0.13, 0.13, 11.4, 11.7, 12.0], "optB88-vdW": [0.1, 0.1, 11.8, 12.0, 12.2], "RPBE": [0.14, 0.14, 11.3, 11.6, 11.9], "bonds_at_the_saddle": "Si–H 2.32 Å", "log10_prefactor": 13.0}, {"step": "SiH2* → SiH* + H*", "rev-vdW-DF2": [0.23, 0.23, 10.7, 11.2, 11.5], "r²SCAN+rVV10": [0.19, 0.19, 11.1, 11.5, 11.8], "optB88-vdW": [0.29, 0.29, 10.1, 10.6, 11.1], "RPBE": [0.28, 0.28, 10.1, 10.7, 11.1], "bonds_at_the_saddle": "Si–H 2.43 Å", "log10_prefactor": 13.2}, {"step": "SiH* → Si* + H*", "rev-vdW-DF2": [0.02, 0.29, 10.3, 10.8, 11.1], "r²SCAN+rVV10": [0.04, 0.39, 9.2, 9.9, 10.3], "optB88-vdW": [0.14, 0.35, 9.6, 10.2, 10.6], "RPBE": [0.16, 0.37, 9.5, 10.1, 10.5], "bonds_at_the_saddle": "Si–H 1.86 Å", "log10_prefactor": 13.3}, {"step": "2 H* → H2*", "times": "2", "rev-vdW-DF2": [-0.2, 0.04, 13.0, 13.1, 13.1], "r²SCAN+rVV10": [-0.16, 0.1, 13.0, 13.1, 13.1], "optB88-vdW": [-0.27, 0.0, 13.0, 13.1, 13.1], "RPBE": [-0.3, 0.0, 13.0, 13.1, 13.1], "bonds_at_the_saddle": "H–H 1.39 Å", "log10_prefactor": 13.4}, {"step": "H2* → H2(g)", "times": "2", "rev-vdW-DF2": [0.38, 0.38, 11.6, 12.2, 12.5], "r²SCAN+rVV10": [0.45, 0.45, 10.9, 11.5, 12.0], "optB88-vdW": [0.32, 0.32, 12.2, 12.6, 12.9], "RPBE": [0.16, 0.16, 13.0, 13.1, 13.1], "log10_prefactor": 15.5}]}]}, "competing_reactions": {"fastest_steps_of_each_reactant_and_ligand": {"Mo(CO)6*": [{"step": "Mo(CO)6* → Mo(CO)6(g)", "rev-vdW-DF2": [0.39, 0.39, 13.0, 13.1, 13.1], "r²SCAN+rVV10": [0.51, 0.51, 11.7, 12.5, 13.0], "optB88-vdW": [0.53, 0.53, 11.5, 12.3, 12.8], "RPBE": [-0.34, 0.0, 13.0, 13.1, 13.1], "log10_prefactor": 16.5}, {"step": "Mo(CO)6* → Mo(CO)5* + CO*", "values": "as above"}], "SiH4*": [{"step": "SiH4* → SiH3* + H*", "values": "as above"}, {"step": "SiH4* → SiH4(g)", "rev-vdW-DF2": [1.39, 1.39, 2.0, 4.5, 6.2], "r²SCAN+rVV10": [1.52, 1.52, 0.7, 3.4, 5.3], "optB88-vdW": [1.25, 1.25, 3.5, 5.7, 7.3], "RPBE": [0.84, 0.84, 8.0, 9.4, 10.4], "log10_prefactor": 16.8}], "H2*": [{"step": "H2* → H2(g)", "values": "as above"}, {"step": "H2* → 2 H*", "rev-vdW-DF2": [0.2, 0.24, 10.7, 11.1, 11.3], "r²SCAN+rVV10": [0.16, 0.26, 11.1, 11.4, 11.6], "optB88-vdW": [0.27, 0.27, 9.9, 10.4, 10.7], "RPBE": [0.3, 0.3, 9.7, 10.2, 10.6], "bonds_at_the_saddle": "H–H 1.39 Å", "log10_prefactor": 13.2}], "CO*": [{"step": "CO* → CO(g)", "values": "as above"}, {"step": "CO* → C* + O*", "rev-vdW-DF2": [0.68, 2.01, -8.8, -5.2, -2.6], "r²SCAN+rVV10": [0.72, 2.09, -9.7, -5.9, -3.3], "optB88-vdW": [0.7, 2.04, -9.1, -5.4, -2.8], "RPBE": [1.06, 2.32, -12.1, -7.9, -5.0], "bonds_at_the_saddle": "C–O 1.88 Å", "log10_prefactor": 12.5}]}, "the_precursor_alone": {"about": "One dose and purge of the precursor on the clean face at 400 °C, in rev-vdW-DF2's simulation.", "gases_given_off_less_taken_up_per_nm2": {"CO(g)": 0.092, "Mo(CO)6(g)": -0.015}, "left_on_each_nm2": {}, "one_of_its_routes": "Mo(CO)6(g) → Mo(s) + 6 CO(g)", "steps": [{"step": "Mo(CO)6(g) → Mo(CO)6*", "values": "as above"}, {"step": "Mo(CO)6* → Mo(CO)5* + CO*", "values": "as above"}, {"step": "Mo(CO)5* → Mo(CO)4* + CO*", "values": "as above"}, {"step": "Mo(CO)4* → Mo(CO)3* + CO*", "values": "as above"}, {"step": "Mo(CO)3* → Mo(CO)2* + CO*", "values": "as above"}, {"step": "Mo(CO)2* → Mo(CO)* + CO*", "values": "as above"}, {"step": "Mo(CO)* → Mo* + CO*", "values": "as above"}, {"step": "CO* → CO(g)", "times": "6", "values": "as above"}, {"step": "Mo* → Mo(s)", "values": "as above"}]}, "by_thermodynamics": {"about": "Each reactant's most favourable overall reaction by itself or with the film, whatever its rate, among the calculated solids and this network's gases, by rev-vdW-DF2's free energy at 300 °C.", "Mo(CO)6": {"reaction": "9/2 Mo3Si(s) + Mo(CO)6(g) → 1/2 Mo5Si3(s) + 6 Mo2C(s) + 3 SiO2(s)", "electronic energy, and free energy at 200, 300 and 400 °C with each gas at 1 bar, in eV": {"rev-vdW-DF2": [-16.12, -14.36, -13.98, -13.6], "r²SCAN+rVV10": [-16.93, -15.17, -14.79, -14.42], "optB88-vdW": [-16.72, -14.96, -14.59, -14.21], "RPBE": [-11.7, -9.94, -9.56, -9.18]}, "agreement": "The functionals agree on the sign at 300 °C, where they differ by up to 5.23 eV, or 40% of its mean size."}, "SiH4": {"reaction": "5/4 Mo3Si(s) + SiH4(g) → 3/4 Mo5Si3(s) + 2 H2(g)", "electronic energy, and free energy at 200, 300 and 400 °C with each gas at 1 bar, in eV": {"rev-vdW-DF2": [-0.94, -1.47, -1.57, -1.67], "r²SCAN+rVV10": [-0.94, -1.47, -1.57, -1.67], "optB88-vdW": [-0.76, -1.29, -1.38, -1.49], "RPBE": [-0.76, -1.28, -1.38, -1.49]}, "agreement": "The functionals agree on the sign at 300 °C, where they differ by up to 0.19 eV, or 13% of its mean size."}, "H2": "none"}, "decomposition_in_the_gas": {"method": "Single points in Gaussian bases in our DFT code, on PBE0-D3(BJ) structures, for the single steps that a search with the learned potential OrbMol-v2 found likeliest. Saddles have transition-state theory's rates, and bonds that break without one a ceiling, from rejoining at every collision. The rates are for 10 Pa of the vapour in 100 Pa of N2, and are forward ones alone, so less is lost where the products rejoin. Surfaces, chains and routes of several steps aren't counted, and can be far faster. Against 5 measured rates of silanes' and aluminium alkyls' eliminations at high pressure, the rates were off by a mean factor of 18.1 in ωB97M-V, 19.8 in PBE0-D3(BJ) and 86.0 in r²SCAN-D4. As free-energy barriers, in ωB97M-V, 8 differences between them of over 0.2 eV (0.68 on average) were 29% off, and 100% had the right sign. So ωB97M-V missed our pass mark (tenfold, with differences under 50% off and 85% right in sign). No transition metal's rate was checked, nor the slowing at low pressure. These rates aren't in the simulation.", "Mo(CO)6": {"fastest_at_400_°C": "Mo(CO)6 → Mo(CO)5 + CO", "log10 of a ceiling on the calculated channels' forward rate per second at 200, 300 and 400 °C": {"ωB97M-V": [1.6, 4.4, 5.6], "PBE0-D3(BJ)": [0.0, 3.2, 5.1], "r²SCAN-D4": [0.0, 3.2, 5.1], "ωB97M(2)": [0.3, 3.5, 5.2], "CCSD(T)": [1.2, 4.1, 5.5]}}, "SiH4": {"fastest_at_400_°C": "SiH4 → SiH2 + H2", "doubts": ["This molecule is one of the check's. At 837 °C and high pressure, ωB97M-V's rate for single molecules is 7.4 times too slow."], "log10 of the calculated channels' forward rate per second at 200, 300 and 400 °C": {"ωB97M-V": [-13.9, -9.4, -6.3], "PBE0-D3(BJ)": [-14.8, -10.2, -6.9], "r²SCAN-D4": [-15.2, -10.5, -7.2], "ωB97M(2)": [-14.9, -10.2, -7.0], "CCSD(T)": [-14.4, -9.8, -6.7]}}, "H2": {"fastest_at_400_°C": "H2 → 2 H", "log10 of a ceiling on the calculated channels' forward rate per second at 200, 300 and 400 °C": {"ωB97M-V": [-39.8, -31.6, -25.8], "PBE0-D3(BJ)": [-38.0, -30.1, -24.5], "r²SCAN-D4": [-39.4, -31.3, -25.6], "ωB97M(2)": [-39.8, -31.6, -25.8], "CCSD(T)": [-40.2, -31.9, -26.1]}}}}, "simulated_growth": {"about": "Simulated every 25 °C. Growth is the metal's atoms a nm² in the last cycle, and counts from 0.15. It's unlimited, as in chemical vapour deposition, if it's over 30 or if a dose of the precursor by itself still deposits over a quarter as much after 200 to 1,900 s of it, on the shared steps, which lack any traps or routes that this cycle's add. That deposit may then still be changing, by tenfold or more. What one reactant deposits otherwise is named at about that share, and etching is a net loss of the metal. Such rates assume an endless supply of gas. Self-limited growth needn't be saturated, since the cycle may clear the residues that stop a reactant by itself. A window is where growth is self-limited, the metal's share of the deposit is within 9 at.% of the film's, the precursor doesn't go on depositing with its residues, and no foreign solid is named. One is named only if it's favoured at the end of every dose (in unlimited growth, of the precursor's), among the elements and the incomplete set of compounds, nearly all binary, that were calculated. The face also has to hold over one atom a nm² of each of its foreign elements, even if only in whole ligands, so a solid may be favoured within a window too. Of several, the one that gains most for each of its atoms is named, though another may be more stable. All four functionals put every checked deposition from a halide, a carbonyl or RuO4 too far uphill, by about half of its enthalpy's mean size, so a lack of growth, or etching, may be false even where they agree.", "doubt": "Any metal from the precursor by itself grows at this compound face's rates, though it would soon cover the face, so such growth may be false. The precursor's carbon has no sink in the model's main runs, so any that stays shuts the face, and limits the growth by assumption. A lack of deposition by the precursor alone, or a window's upper end, is therefore no sign that it's stable. In the other limit, if its carbon can also become graphite with no barrier, which may be too easy, the precursor alone still stops up to 650 °C in rev-vdW-DF2. Other residues, or fragments that don't reach bare C, can still shut the face, so that is no sign of stability either.", "rev-vdW-DF2": {"outcomes": {"50 to 650 °C": "no growth of Mo3Si"}, "°C": [100, 150, 200, 250, 300, 350, 400], "Mo in a cycle": [0, 0, 0, 0, 0.005, 0.0092, 0.015], "Si in a cycle": [0, 0, 0, 0.0051, 0.01, 0.018, 0.031], "Mo from the precursor alone, with no sink for its carbon": [0, 0, 0, 0, 0.005, 0.0091, 0.015], "Mo from the precursor alone, if its residues can form solids, and its carbon graphite, with no barrier": [0, 0, 0, 0, 0.005, 0.0091, 0.015], "C left in broken ligands by its first dose": [0, 0, 0, 0, 0, 0, 0], "at_400_°C_where_the_cycles_give_no_growth": {"left_on_each_nm2": {"Si*": 18}, "most_limiting_step": "Mo(CO)6* → Mo(CO)5* + CO*, in the dose and purge of Mo(CO)6. Its barrier on the bare face is 0.71 eV. Made ten times faster both ways, it raises the growth a few cycles later from 0.015 to 0.15, the most of 15 tried that pile up no residue. Over the last 20 of 200 more cycles the mean growth is 0.15 with that haste, and 0.015 without."}}, "r²SCAN+rVV10": {"outcomes": {"50 to 650 °C": "no growth of Mo3Si"}, "°C": [100, 150, 200, 250, 300, 350, 400], "Mo in a cycle": [0, 0, 0, 0, 0.0092, 0.016, 0.025], "Si in a cycle": [0, 0, 0, 0.0098, 0.018, 0.032, 0.051], "Mo from the precursor alone, with no sink for its carbon": [0, 0, 0, 0, 0.0091, 0.016, 0.025], "Mo from the precursor alone, if its residues can form solids, and its carbon graphite, with no barrier": [0, 0, 0, 0, 0.0091, 0.016, 0.025], "C left in broken ligands by its first dose": [0, 0, 0, 0, 0, 0, 0], "at_400_°C_where_the_cycles_give_no_growth": {"left_on_each_nm2": {"Si*": 18}, "most_limiting_step": "Mo(CO)6* → Mo(CO)5* + CO*, in the dose and purge of Mo(CO)6. Its barrier on the bare face is 0.80 eV. Made ten times faster both ways, it raises the growth a few cycles later from 0.025 to 0.25, the most of 15 tried that pile up no residue. Over the last 20 of 200 more cycles the mean growth is 0.25 with that haste, and 0.025 without."}}, "optB88-vdW": {"outcomes": {"50 to 575 °C": "no growth of Mo3Si", "600 to 650 °C": "unlimited growth, off the film's composition"}, "°C": [100, 150, 200, 250, 300, 350, 400], "Mo in a cycle": [0, 0, 0.0052, 0.01, 0.018, 0.029, 0.044], "Si in a cycle": [0, 0, 0.01, 0.02, 0.035, 0.058, 0.089], "Mo from the precursor alone, with no sink for its carbon": [0, 0, 0.005, 0.01, 0.018, 0.029, 0.044], "Mo from the precursor alone, if its residues can form solids, and its carbon graphite, with no barrier": [0, 0, 0.005, 0.01, 0.018, 0.029, 0.044], "C left in broken ligands by its first dose": [0, 0, 0, 0, 0, 0, 0], "at_400_°C_where_the_cycles_give_no_growth": {"left_on_each_nm2": {"Si*": 18}, "most_limiting_step": "Mo(CO)6* → Mo(CO)5* + CO*, in the dose and purge of Mo(CO)6. Its barrier on the bare face is 0.79 eV. Made ten times faster both ways, it raises the growth a few cycles later from 0.044 to 0.44, the most of 15 tried that pile up no residue. Over the last 20 of 200 more cycles the mean growth is 0.44 with that haste, and 0.044 without."}}, "RPBE": {"outcomes": {"50 to 650 °C": "no growth of Mo3Si"}, "°C": [100, 150, 200, 250, 300, 350, 400], "Mo in a cycle": [0, 0, 0, 0, 0, 0, 0], "Si in a cycle": [0, 0, 0, 0, 0, 0, 0], "Mo from the precursor alone, with no sink for its carbon": [0, 0, 0, 0, 0, 0, 0], "Mo from the precursor alone, if its residues can form solids, and its carbon graphite, with no barrier": [0, 0, 0, 0, 0, 0, 0], "C left in broken ligands by its first dose": [0, 0, 0, 0, 0, 0, 0], "at_400_°C_where_the_cycles_give_no_growth": {"left_on_each_nm2": {"Si*": 16}}}, "rev-vdW-DF2, if every adsorbate crowds every other": {"50 to 650 °C": "no growth of Mo3Si"}}, "one_simulated_cycle": {"about": "Cycle 21 of rev-vdW-DF2's simulation at 400 °C, on each nm². Only the largest amounts are given.", "doses": [{"dose": "Mo(CO)6", "gases_given_off_less_taken_up": {"CO(g)": 0.092, "Mo(CO)6(g)": -0.015}, "left_after_its_purge": {"Si*": 18}, "change_in_solids": {}}, {"dose": "SiH4", "gases_given_off_less_taken_up": {"H2(g)": 0.061, "SiH4(g)": -0.031}, "left_after_its_purge": {"Si*": 18}, "change_in_solids": {}}, {"dose": "H2", "gases_given_off_less_taken_up": {}, "left_after_its_purge": {"Si*": 18}, "change_in_solids": {}}]}, "simulated_window_up_to_400_°C": {"rev-vdW-DF2": "none", "r²SCAN+rVV10": "none", "optB88-vdW": "none", "RPBE": "none", "agreement": "No functional has one.", "rev-vdW-DF2, if every adsorbate crowds every other": "none"}}